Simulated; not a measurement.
{"formula": "NbMn2", "space_group": "P6_3/mmc", "property": "dilute substitutional solute", "of": {"solute": "Al"}, "method": {"name": "r²SCAN supercell, relaxed in a fixed cell and corrected for its strain", "program": "dft", "known_error": "In pure non-magnetic metals, plain r²SCAN missed 22 measured heats of solution by 0.13 eV on average and up to 0.5, 32 changes of volume by 0.6 Å³ and up to 3.8, with transition metals' the worst, and 18 bindings with a vacancy by 0.07 eV and up to 0.2, and all three heats at saturation were 0.3 to 0.7 eV too high; no compound was checked; no magnet was checked in this functional."}, "notes": ["One atom of Al took the place of one of Mn or Nb in an antiferromagnetic supercell of 48 atoms that repeats every 9.5 Å, and the atoms were relaxed in the fixed cell. Each of four unlike sites was calculated.", "An element's sites are numbered in the order in which the structure lists them.", "The remaining notes are on the crystal's structure and ground state.", "A non-collinear magnetic order, of which none was calculated, may be lower.", "r²SCAN can give a metal moments that are too large, or that the real one lacks, and can choose the wrong order."], "caution": "The crystal's structure or ground state is in some doubt; see the notes after the results.", "values": {"replaces": "Mn", "site": ["Mn", "6h", 0.8282, 0.6564, 0.25], "heat_of_solution_from_its_element_eV": -1.04, "chemical_potential_of_the_replaced_atom_for_that_heat_from_its_element_eV": -0.08, "heat_of_solution_at_saturation_eV": -0.15, "change_of_volume_Å3_per_solute_atom": 1.7}, "structure": {"cell": {"a": 5.028, "c": 8.046}, "sites": [["Nb", "4f", "1/3", "2/3", 0.069], ["Mn", "2a", 0, 0, 0], ["Mn", "6h", 0.8282, 0.6564, 0.25]], "relaxed_in": "r²SCAN", "starting_structure": "a calculated one from the Materials Project"}, "ground_state": {"method": "r²SCAN", "program": "dft", "energy_above_hull_meV_per_atom": 0, "magnetic_order": "antiferromagnetic"}, "notes_on_the_results": {"notes": ["Its heat of solution on Mn2 is −1.04 eV, counted from fcc Al (space group Fm-3m), so dissolving it gives off heat. That is for the growth of the host that favours the solute most, with a chemical potential, counted from the element at 0 K, of −0.08 eV for Mn, in equilibrium with elemental Nb. The heat would be −0.87 eV on Mn2, −0.62 eV on Mn1 and −0.48 eV on Nb, in the growth that favours each. So those differences needn't be site preferences. The Al prefers the site of Mn2 to that of Nb by 0.73 eV where the host is grown poorest in Mn, and the site of Mn2 to that of Nb by 0.48 eV where it is poorest in Nb. At saturation the heat on Mn2 is −0.15 eV, with chemical potentials, counted from the elements at 0 K, of −0.81 eV for Al and 0.00 eV for Mn, in equilibrium with solid Nb₂Mn₃Al from Alexandria. That heat depends on how stable solid Nb₂Mn₃Al really is, for which only a predicted structure was used. With little or no cost even then, it may dissolve far beyond the dilute limit, or form a compound that isn't listed.", "With the Al on Mn2, relaxing moves the nearest atoms: 6 Mn by 0.03 Å outwards on average; 2 Nb by 0.02 Å outwards. The Al ends 0.03 Å off the site, and as nearest neighbours has 6 Mn at 2.47 to 2.58 Å and 6 Nb at 2.87 to 2.93 Å. By the cell's stress and the host's bulk modulus, each atom of Al would swell the crystal by 1.7 Å³, or 11% of a mean atom's volume. The Al itself has next to no moment. The cell has a net moment of 2.90 μB.", "On Mn2 the Al would change the volume by +1.1 Å³, and has 6 Mn at 2.47 to 2.57 Å and 6 Nb at 2.92 Å. On Mn1 it would change the volume by −0.5 Å³, and has 6 Mn at 2.54 Å and 6 Nb at 2.93 to 2.96 Å. On Nb it would change the volume by −3.9 Å³, and has 12 Mn at 2.87 to 2.98 Å and 4 Nb at 2.92 to 3.16 Å.", "No site between the atoms was calculated. Each cell was relaxed again after the Al had been pushed 0.3 Å off its place, so that no symmetry could hold it. That gained no more than 0.02 eV. A lower form may still have been missed. Zero-point motion and the entropy of vibrations are left out.", "The remaining notes are on the crystal's structure and ground state.", "In its magnetic order, a distortion strains the crystal by up to 1.3% and shifts atoms by up to 0.08 Å, which is averaged out in the structure that is given."]}, "run_times": {"this_property": ["Choice of a supercell: 2 s on 16 vCPUs (AMD EPYC).", "r²SCAN single point, 7 runs (spin-polarised): from 49 s (24 atoms, 432 k-points) to 6.4 min (48 atoms, 6×6×6 k-mesh) on 16 vCPUs (AMD EPYC), summing to 19 min.", "r²SCAN relaxation in a fixed cell, 12 runs (48 atoms, 3×3×3 k-mesh, spin-polarised): from 45 s (4 steps) to 3.4 min (6 steps) on 16 vCPUs (AMD EPYC), summing to 23 min.", "Together these used 11 vCPU-hours.", "Its runs, timed or not, include those on the perfect crystal, but not any shared ones behind its elements' energies and its competing phases."]}}